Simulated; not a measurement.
{"formula": "SrZnSn", "space_group": "P6_3/mmc", "property": "electric field gradients and quadrupole couplings", "method": {"name": "r²SCAN", "program": "dft", "known_error": "In our tests on 74 crystals, 83 quadrupole couplings of various elements lay typically 10% from the measured ones, and within 25% four times in five, though small ones can be far off."}, "notes": ["The gradients are for atoms at rest. Vzz is the tensor's principal value of largest size. A coupling is the size of eQVzz/h, for the isotope's tabulated quadrupole moment Q (Stone, IAEA, INDC(NDS)-0833, 2021).", "Spin–orbit coupling is left out, which can move the gradients at and beside Sn. In our tests it moved some heavy elements' by next to nothing, and Bi's in Bi₂Se₃ by over half."], "caution": "Some of these results are doubtful; see the notes after them.", "structure": {"cell": {"a": 4.605, "c": 9.217}, "sites": [["Sr", "2a", 0, 0, 0], ["Zn", "2c", "1/3", "2/3", 0.25], ["Sn", "2d", "1/3", "2/3", 0.75]], "relaxed_in": "r²SCAN", "starting_structure": "a calculated one from the Materials Project"}, "values": {"sites": {"Sr": {"Vzz_1e21_V_per_m2": -0.18, "asymmetry": 0.0, "isotope": "87Sr", "quadrupole_coupling_size_MHz": 1.31, "highest_NQR_line_MHz": 0.218}, "Zn": {"Vzz_1e21_V_per_m2": 9.98, "asymmetry": 0.0, "Vzz_axis": "along c", "isotope": "67Zn", "quadrupole_coupling_size_MHz": 29.4, "highest_NQR_line_MHz": 8.83}, "Sn": {"Vzz_1e21_V_per_m2": -4.36, "asymmetry": 0.0}}}, "ground_state": {"method": "r²SCAN", "program": "dft", "energy_above_hull_meV_per_atom": 0, "magnetic_order": "none"}, "notes_on_the_results": {"notes": ["At Sr and Sn, a coarser mesh of k-points may change the gradient by up to a quarter, or by 0.04 × 10²¹ V/m² where it is small.", "The remaining notes are on the crystal's structure and ground state.", "Learned potentials relaxed some other structures of this formula and put them higher, and DFT didn't calculate them, so one may still be lower."]}, "run_times": {"this_property": ["r²SCAN single point with electric field gradients (6 atoms, 2,916 k-points): 8 s on 16 vCPUs (Intel Xeon).", "r²SCAN single point with electric field gradients (6 atoms, 1,372 k-points): 9 s on 4 vCPUs (AMD EPYC).", "Together these used 2.7 vCPU-minutes."]}}